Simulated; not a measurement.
{"formula": "SrSnTeO6", "space_group": "P312", "property": "point defect", "of": {"defect": "Sb on Sn's site"}, "method": {"name": "HSE06 supercell at one k-point, with the atoms held where r²SCAN left them after a search in PBEsol, and corrected for its size", "program": "VASP 6.6.1, with our DFT code for the band gap and the permittivities, and pydefect 0.10.1 for the correction", "known_error": "Twenty donors' levels were 0.13 eV from measured ones on average, but the eight deeper than 0.1 eV were 0.3 off and the worst 1.2."}, "notes": ["Charges from +1 to −1 were calculated, in a supercell of 72 atoms whose images lie 10.6 Å apart. There, at one mean-value k-point, away from Γ, VASP relaxed eleven defect structures with PBEsol, and then, with r²SCAN, the best at each charge that the defect held. A relaxation stops, often at its first step in the second functional, once it is predicted to gain under 4 meV more in the first or 8 meV in the second, and that gain is counted. One that runs out of steps may have up to 50 meV left. The size correction (after Kumagai and Oba) uses a static permittivity of 7.1 to 9.5 by axis.", "Only the nearest neighbours are listed, so longer bonds may be left out.", "The remaining notes are on the crystal's structure and ground state.", "The gap in r²SCAN is typically 20 to 30% too narrow, by our tests."], "caution": "Some of these results are doubtful; see the notes after them.", "values": {"host_band_gap_eV": 4.59, "stable_charges": [1, 0], "further_charges_may_be_stable": true, "transition_levels": [{"charges": "+1/0", "above_valence_band_eV": null, "below_conduction_band_eV": null}]}, "structure": {"cell": {"a": 5.319, "c": 5.368}, "sites": [["Sr", "1a", 0, 0, 0], ["Sn", "1d", "1/3", "2/3", 0.5], ["Te", "1f", "2/3", "1/3", 0.5], ["O", "6l", 0.3847, 0.0186, 0.705]], "relaxed_in": "r²SCAN", "starting_structure": "a calculated one, made by putting other elements into a structure from the Materials Project or the Crystallography Open Database and relaxing it with the learned potential PET-OMat"}, "ground_state": {"method": "r²SCAN", "program": "our DFT code", "energy_above_hull_meV_per_atom": 0, "magnetic_order": "none"}, "notes_on_the_results": {"notes": ["VASP then ran HSE06 on two of the defect's structures and on the perfect cell, with the atoms held. Those are the states that were stable in r²SCAN or might become so, and the hybrid hasn't tested any other charge. The valence-band top is the perfect cell's highest level, moved by r²SCAN's step from its k-point to the true top, and the gap of 4.6 eV is HSE06's by our DFT code. These values leave out spin–orbit coupling, which hardly changes the ground state's gap.", "As the Fermi level rises through the gap, the defect's charge goes from +1 to 0. (+1/0) isn't settled: at a charge of 0, the study in r²SCAN, with self-interaction taken out, traps its electron, and the hybrid binds it less than that study does, and by under 0.6 eV if at all, on a structure from that study. It isn't known whether the defect can turn negative.", "Counting from the valence-band top, the study from r²SCAN's energies, in the same gap, has (+1/0) at 3.43 eV. That study's energy at a charge of 0 isn't plain r²SCAN's, whose self-interaction tends to spread a carrier. The trapped electron's energy is taken from its orbital, as calculated in the same structure without that carrier. Not all of that study's levels are settled.", "At a charge of +1, it has 6 O at 2.01 Å, where Sn had 6 O at 2.07 Å.", "With self-interaction taken out, the study in r²SCAN traps an electron 1.17 eV from the conduction-band bottom, at a charge of 0. Methods can differ by half an eV or more on such a carrier, even on one structure.", "These further numbers aren't settled. A state at a charge of 0 isn't counted, since a carrier is bound less than in r²SCAN with its self-interaction taken out. If it is counted, then by HSE06's own states, at +1 and 0, (+1/0) lies 0.43 eV below the conduction-band bottom.", "No starting structure put a second electron into the first one's distortion, so a state with two may lie lower than any here, which would deepen its level or add one.", "HSE06 often makes so wide a gap too narrow, by a few tenths of an eV or, in the widest, by over 2 eV, so levels may lie further from one edge or both than is given, and one just inside the true gap may be missed."]}, "run_times": {"this_property": ["Our DFT code, r²SCAN single point (9 atoms, 81 k-points): 8 s on 4 vCPUs (AMD EPYC).", "Our DFT code, HSE06 single point with band energies (9 atoms, 4×4×4 k-mesh, bands at 1 k-point): 14 s on 16 vCPUs (Intel Xeon).", "Our DFT code, r²SCAN single point with band energies (9 atoms, 6×6×6 k-mesh, bands at 4 k-points): 16 s on 4 vCPUs (Intel Xeon Platinum 8259CL).", "Our DFT code, r²SCAN DFPT Γ-point phonons, permittivity and Born charges with their ground state (9 atoms, 81 k-points, further k-points of its own for the field's response): 53 s on 4 vCPUs (Intel Xeon 6975P-C).", "pydefect, finite-size charge corrections, 15 runs: 2 to 4 s each on 4 vCPUs (AMD EPYC), summing to 39 s.", "Its runs, timed or not, include those on the perfect crystal, and the semilocal search for the defect's structures."]}}